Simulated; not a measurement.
{"material": "amorphous Al₄₅Ti₃₀Hf₂₅ oxide", "nominal_atomic_percent": {"Al": 16.22, "Hf": 9.01, "O": 63.96, "Ti": 10.81}, "how_its_cells_were_made": "The learned potential PET-MAD-S 1.6 cooled 6 melts of about 99 atoms (starting temperature 3900 to 4400 K) at 85 to 98 K/ps, with its pressure corrected to DFT's, to 45% of their starting temperature, and then to 300 K in a few ps. VASP, in r²SCAN+rVV10 without spin, then relaxed each glass's atoms and volume at 0 K. Springs kept the hot anions from pairing. So fast a quench leaves more disorder than a real glass has, and the composition may really crystallise or unmix.", "cell": "Number 5 of 6. One cell's values scatter about the glass's.", "atoms_in_the_cell": {"Al": 16, "Hf": 9, "O": 64, "Ti": 11}, "structure": {"method": "A learned potential's quench, last relaxed in r²SCAN+rVV10 by our DFT code.", "cubic_cell_side_angstrom": 10.502, "positions_angstrom": {"Al": [[10.27, 10.39, 0.08], [9.35, 10.48, 5.86], [9.05, 4.3, 1.1], [2.73, 0.56, 9.25], [7.86, 1.04, 0.87], [6.74, 9.32, 6.43], [8.81, 9.57, 2.77], [1.09, 9.51, 3.94], [9.34, 7.46, 0.31], [1.98, 3.68, 6.62], [4.68, 0.8, 6.58], [6.84, 0.69, 4.07], [1.89, 5.7, 8.36], [3.73, 2.82, 0.79], [1.78, 0.42, 6.48], [6.45, 3.88, 0.88]], "Hf": [[5.6, 9.92, 9.16], [9.53, 6.52, 3.34], [4.35, 8.23, 3.9], [7.05, 2.75, 6.43], [4.1, 4.49, 3.64], [6.7, 6.11, 8.92], [3.84, 7.75, 0.19], [3.47, 8.11, 7.46], [1.8, 6.39, 4.9]], "O": [[6.22, 8.48, 4.89], [8.78, 4.58, 2.85], [8.76, 0.56, 9.9], [7.02, 2.49, 4.28], [4.4, 1.09, 8.42], [2.73, 7.1, 9.12], [7.88, 2.82, 0.98], [1.79, 0.34, 3.07], [8.15, 4.34, 5.8], [10.02, 2.85, 8.88], [1.73, 2.04, 7.04], [3.66, 2.61, 4.0], [1.11, 0.85, 10.05], [3.01, 4.12, 1.75], [8.38, 7.92, 1.86], [8.52, 8.96, 6.28], [0.63, 4.71, 7.27], [10.23, 6.33, 5.2], [5.13, 3.37, 10.38], [7.68, 6.31, 4.22], [0.54, 10.34, 5.4], [8.82, 1.61, 6.38], [5.32, 6.26, 0.18], [5.8, 4.48, 8.11], [2.36, 9.9, 7.81], [5.65, 4.91, 4.95], [8.48, 10.47, 4.26], [9.49, 0.2, 1.62], [9.94, 10.34, 7.77], [9.87, 7.19, 7.74], [7.28, 9.62, 8.18], [5.88, 4.21, 2.52], [10.0, 5.98, 1.0], [5.08, 10.46, 3.61], [2.02, 6.8, 6.86], [2.85, 2.43, 9.81], [4.06, 1.34, 1.69], [8.41, 5.13, 8.34], [6.18, 0.69, 0.14], [7.52, 5.26, 0.49], [7.98, 7.53, 9.71], [1.44, 4.81, 9.88], [3.46, 6.37, 3.57], [0.89, 5.69, 3.09], [7.27, 2.16, 8.32], [4.96, 2.6, 6.62], [2.31, 6.84, 1.11], [4.4, 7.18, 5.86], [5.06, 7.85, 8.82], [2.51, 4.52, 5.17], [10.25, 8.56, 3.33], [2.33, 8.42, 4.54], [7.07, 0.16, 2.3], [6.39, 0.6, 5.86], [5.89, 8.76, 0.56], [3.68, 9.79, 10.12], [3.89, 8.96, 2.04], [10.26, 8.73, 10.09], [0.13, 3.41, 1.02], [5.72, 7.2, 2.73], [3.3, 0.44, 5.49], [3.11, 4.35, 7.87], [6.95, 6.99, 7.08], [4.98, 9.57, 7.07]], "Ti": [[7.32, 4.35, 3.97], [6.6, 7.15, 1.25], [0.9, 2.93, 9.97], [5.2, 10.34, 1.61], [8.95, 1.49, 8.3], [6.26, 6.66, 5.49], [9.04, 8.73, 8.17], [4.52, 3.24, 8.4], [3.38, 0.95, 3.59], [9.47, 5.53, 6.97], [1.5, 5.33, 1.32]]}}, "density": {"method": "The volume that VASP's r²SCAN+rVV10 gave after the learned potential's quench.", "known_error": "It was 4% from the measured density (root mean square) in 45 oxide glasses and dense films.", "g_per_cm3": 5.15}, "thermal_conductivity": {"method": "Calculated by the harmonic theory of Allen and Feldman, in r²SCAN+rVV10 without spin, by our plane-wave PAW DFT code. That relaxed the cell's atoms again at its volume, to 0.003 eV/Å, and found its force constants by perturbation theory, at 500 eV and Γ. They were interpolated to 4×4×4 wavevectors, with the long-ranged forces of the Born charges. A mode's diffusivity sums its couplings to the others by the heat flux, and we gave that sum's delta function a Gaussian's standard deviation of 1.3 meV, which is four spacings of the lower half of the modes. The modes have Bose–Einstein statistics, and the structure is frozen at every temperature. Anharmonicity, the long free paths of sound waves, any electrons' heat and a film's interfaces are left out.", "known_error": "It usually reads low, and it failed its check on films. For about 55 bulk oxide glasses at room temperature, it gave a median 0.8 of the measured value, and 0.65 to 1.1 for eight in ten. About a quarter of those were measured as diffusivities, which we multiplied by our own heat capacities. For 19 oxide and nitride films the median was 0.8 too, but that range was 0.5 to 1.6, and it predicted the changes between one laboratory's films no better than assuming none. In–Zn and In–Ga–Zn oxides read 0.45 to 0.75, and no oxide of Hf or Zr could be checked. Other temperatures are nearly unchecked, and the cold values can be much lower still, as Si₃N₄'s was at 100 K.", "at_300_k_w_per_m_k": 0.982, "along_x_y_and_z_at_300_k_w_per_m_k": [0.999, 0.938, 1.01], "by_temperature_w_per_m_k": {"100 K": 0.381, "150 K": 0.594, "200 K": 0.762, "250 K": 0.888, "300 K": 0.982, "400 K": 1.1, "500 K": 1.17, "600 K": 1.22}}, "dielectric_response": {"method": "Perturbation theory in r²SCAN+rVV10 by our DFT code, on a shifted 2×2×2 mesh, with the ions' part from the harmonic modes at Γ. One soft mode can dominate that part in a cell.", "known_error": "These weren't themselves checked against measurements. In 356 oxide cells both constants were a median 2% above those of a method in VASP, whose static constant erred by about 25% against measured oxides. That one was 1.6 to 1.8 times too high for five of nine films with much La or Zr, and only 0.4 to 0.6 of the four highest measured constants, those of Nb₂O₅, SrTa₂O₆, LaLuO₃ and a bismuth borate.", "electronic_dielectric_constant": 3.96, "static_dielectric_constant": 14.0, "mean_born_charges_e": {"Al": 3.0, "Hf": 4.91, "O": -2.22, "Ti": 4.53}}, "run_times": ["r²SCAN+rVV10 relaxation, perturbation theory with a field and Allen–Feldman sums in our DFT code (100 atoms): 509 s on 16 vCPUs (AMD EPYC)."]}